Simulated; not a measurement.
{"formula": "KBi(CO3)2", "space_group": "C2/c", "property": "refractive index and optical absorption", "method": {"name": "r²SCAN by independent particles, moved to HSE06's gap, without excitons, local fields, phonons or spin–orbit coupling", "program": "dft", "known_error": "In our tests on 54 crystals with direct gaps over 1.2 eV, it missed the refractive index measured below the gap by 3% on average, while Abbe numbers were about a quarter too high, and absorption near the edge was often only half the measured."}, "notes": ["Local fields, which are strong in a molecule or a molecular ion, would lower the index most along its bonds, and can halve the birefringence, though they hardly changed a carbonate's. If p, d or f levels of Bi form a band edge, spin–orbit coupling mixes them, which can brighten a weak or forbidden transition, though not one that parity forbids.", "The onsets share the error of HSE06's gap. In our tests on 56 compounds of Tl, Pb or Bi, HSE06 without spin–orbit coupling missed the measured gap by 0.5 eV on average, and was usually too wide.", "Coordinates of k are in the reciprocal axes of the conventional cell.", "The remaining notes are on the crystal's structure and ground state.", "With spin–orbit coupling a gap in r²SCAN is usually too narrow, so it needn't be nearer the real one than the gap without."], "caution": "Some of these results are doubtful; see the notes after them.", "values": {"refractive_index_at_long_wavelengths": 1.76, "electronic_permittivity": 3.11, "refractive_index_at_589_nm": 1.79, "refractive_index_at_589_nm_by_polarisation": {"at 22° from c": 1.7, "at 46° from a": 1.84, "along b": 1.84}, "birefringence_at_long_wavelengths": 0.131, "birefringence_at_589_nm": 0.139, "abbe_number": 38, "onset_of_direct_absorption_at_1_per_μm_eV": 5.87, "onset_above_band_gap_eV": 0.11, "onset_of_direct_absorption_at_10_per_μm_eV": 6.05, "direct_absorption_at_589_nm_per_μm": 0, "efficiency_of_an_ideal_solar_cell_0.5_μm_thick_by_direct_absorption_percent": 0.0}, "structure": {"cell": {"a": 8.684, "b": 9.803, "c": 7.127, "beta": 113.46}, "sites": [["K", "4e", 0, 0.1321, 0.25], ["Bi", "4e", 0, 0.5966, 0.25], ["C", "8f", 0.2337, 0.3868, 0.2754], ["O", "8f", 0.0851, 0.3923, 0.1227], ["O", "8f", 0.1742, 0.2168, 0.6921], ["O", "8f", 0.2263, 0.0082, 0.6057]], "relaxed_in": "r²SCAN", "starting_structure": "a calculated one from the Alexandria database"}, "ground_state": {"method": "r²SCAN", "program": "dft", "energy_above_hull_meV_per_atom": 0, "magnetic_order": "none"}, "notes_on_the_results": {"notes": ["Every transition is moved up by 1.03 eV, which makes the least direct gap 5.87 eV, as in HSE06. The band gap in HSE06 is 5.75 eV, and without phonons nothing is absorbed between the two.", "The transition across r²SCAN's least direct gap, at a point near k = (0.48, 0.29, −0.14), is weak: its Kane energy 2|p|²/m is 0.13 eV, as a mean over polarisations. The first transition at that point whose mean Kane energy is 1 eV or more lies 0.67 eV higher.", "The polarisations' onsets lie close together: their spread, from where one reaches 1 per μm to where all do, is 0.01 eV.", "Up to 13 eV, the mean ε₂, smoothed by 0.1 eV, has peaks of 5.2 at 7.5 eV and 3.8 at 9.0 eV.", "Spin–orbit coupling, which is left out, narrows the least direct gap by 1.15 eV, and may move the onsets by as much.", "The remaining notes are on the crystal's structure and ground state.", "Without spin–orbit coupling, a wide gap in r²SCAN of an oxide of Bi is typically within about 10% of the measured edge of absorption."]}, "run_times": {"this_property": ["HSE06 single point with band energies (20 atoms, 3×3×3 k-mesh, bands at 8 k-points): 13 s on 16 vCPUs (AMD EPYC).", "r²SCAN single point with independent-particle optics (20 atoms, 84 k-points, 128 bands, k·p interpolation between the k-points): 95 s on 4 vCPUs (Intel Xeon).", "r²SCAN single point with independent-particle optics (20 atoms, 84 k-points, 1 k-point for the optics, 38 empty bands): 42 s on 4 vCPUs (Intel Xeon).", "Together these used 13 vCPU-minutes."]}}